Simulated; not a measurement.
{"formula": "C10H14Cu2I2N4Se2", "space_group": "P2_1/c", "property": "relaxed structure and formation energy", "method": {"name": "r²SCAN+rVV10", "program": "dft", "known_error": "On molecular and organic crystals with hydrogen in our tests, none with a Hubbard U, it put 14 formation energies 0.1 eV per atom below their measured enthalpies, and made volumes 5% too small, on average. Its competing phases and elements may have used any of our builds. Put on one zero, their energies agreed within 0.13 meV per atom in nine of ten, but about one magnetic run in fifty ended in another state."}, "notes": ["The values with spin–orbit coupling rest on a further run, with no atom moved. All the others leave it out.", "The hull is built from a list of measured and predicted phases of these elements, in the same method. Most of those were relaxed by a learned potential and then loosely by DFT, which in a few left the potential's cell as it was.", "In our tests the cohesive energies of 22 transition metals missed by 0.4 eV per atom on average, and a compound carries its elements' errors in proportion.", "The formation energy leaves out zero-point energy, which matters with so much hydrogen.", "An organic compound can lie far above the hull and still keep, since its bonds change only over high barriers.", "The groups are judged by their atoms' distances, and leave out bonds to metals.", "A label such as C1 counts that element's sites, in the structure's order.", "Our list of phases has no other structure of this formula, so none was compared.", "r²SCAN binds monovalent Cu in halides too weakly against divalent Cu and the metal, by 0.3 to 0.5 eV for each Cu atom in our tests against measurement. So it makes the real CuCl, CuBr and CuI unstable, and halides with less Cu too stable.", "r²SCAN+rVV10 puts Cu's and Ag's filled d levels too high, so such a compound's gap is typically 0.6 to 1.1 eV too narrow, and can close."], "values": {"formation_energy_eV_per_atom": -0.075, "energy_above_hull_meV_per_atom": 210, "cohesive_energy_eV_per_atom": 4.36, "band_gap_eV": 2.59, "gap_is_direct": true, "least_direct_gap_eV": 2.59, "density_g_per_cm3": 3.04, "volume_Å3_per_atom": 11.7, "magnetic_order": "none", "formation_energy_with_spin_orbit_eV_per_atom": -0.073, "band_gap_with_spin_orbit_eV": 2.51, "least_direct_gap_with_spin_orbit_eV": 2.52, "covalent_groups_of_non_metals_per_formula_unit": {"C10H14N4Se2": 1}, "dimensions_of_bonding": 2, "is_polar": false, "nearest_neighbours_Å": {"C–H": 1.08, "C–N": 1.35, "C–Se": 1.86, "Cu–Se": 2.48, "Cu–I": 2.63}, "neighbours": {"Cu": "2 Se at 2.48 and 2.52 Å, 2 I at 2.63 Å and 1 Cu at 2.85 Å [CuSe₂I₂ tetrahedron, angles 105 to 114°]", "C1": "2 H at 1.09 Å (109° apart), 1 N at 1.45 Å and 1 C at 1.53 Å (N–C–C 111°)", "C2": "2 N at 1.35 Å (106° apart) and 1 Se at 1.86 Å", "C3 and C4": "1 H at 1.08 Å, 1 C at 1.36 Å and 1 N at 1.38 Å (C–C–N 107°)", "C5": "3 H at 1.09 Å and 1 N at 1.45 Å", "N1 and N2": "3 C at 1.35 to 1.45 Å", "H1, H2, H3, H4, H5, H6 and H7": "1 C at 1.08 to 1.09 Å", "Se": "1 C at 1.86 Å and 2 Cu at 2.48 and 2.52 Å", "I": "2 Cu at 2.63 Å (66° apart)"}, "lowest_mixture_of_other_formulas": [{"formula": "NH4I", "space_group": "P4/nmm", "share_of_atoms": 0.353, "formation_energy_eV_per_atom": -0.499, "structure_is_from": "the Materials Project"}, {"formula": "C", "share_of_atoms": 0.294}, {"formula": "NH3", "space_group": "P2_13", "share_of_atoms": 0.235, "formation_energy_eV_per_atom": -0.365, "structure_is_from": "the Materials Project"}, {"formula": "CuSe", "space_group": "P-3m1", "share_of_atoms": 0.118, "formation_energy_eV_per_atom": -0.189, "structure_is_from": "our own calculations"}], "energy_above_that_mixture_meV_per_atom": 210}, "measured": ["Measured at 298 K: a = 9.849 Å, b = 10.772 Å, c = 8.097 Å and β = 103.74° (Srinivas and Prabusankar, RSC Advances, 2018; COD 7237109). The relaxed volume is 4.6% smaller. In the measured cell, the relaxed fractional coordinates put every atom but H within 0.12 Å of its measured place, and every H within 0.36 Å. A measured place of H is often rough, above all where it was found with X-rays, which hardly see H and put it too near the atom that it is bonded to. One Cu atom's nearest Cu in the measured crystal lies at 3.00 Å, and in the relaxed one those two lie 2.85 Å apart. Either the calculation or the measurement may be at fault, since published coordinates are often much less sure than the cell.", "Measured: volume 12.27 Å³/atom (298 K, diffraction)."], "structure": {"cell": {"a": 9.788, "b": 10.547, "c": 7.909, "beta": 102.94}, "sites": [["Cu", "4e", 0.0642, 0.1213, 0.0348], ["C", "4e", 0.0485, 0.5316, 0.9493], ["C", "4e", 0.2384, 0.1262, 0.4576], ["C", "4e", 0.295, 0.5443, 0.1259], ["C", "4e", 0.4098, 0.0313, 0.6495], ["C", "4e", 0.4634, 0.2432, 0.5334], ["N", "4e", 0.1905, 0.0152, 0.5072], ["N", "4e", 0.3733, 0.1358, 0.5443], ["H", "4e", 0.0135, 0.5117, 0.8108], ["H", "4e", 0.0518, 0.634, 0.9702], ["H", "4e", 0.2768, 0.634, 0.182], ["H", "4e", 0.4188, 0.171, 0.0765], ["H", "4e", 0.4331, 0.7234, 0.8864], ["H", "4e", 0.4719, 0.243, 0.8996], ["H", "4e", 0.5136, 0.0214, 0.7307], ["Se", "4e", 0.1381, 0.2454, 0.3057], ["I", "4e", 0.209, 0.591, 0.5619]], "relaxed_in": "r²SCAN+rVV10", "before_relaxation": {"source": "a measured one from the Crystallography Open Database", "space_group": "P2_1/c", "cell": {"a": 9.849, "b": 10.772, "c": 8.097, "beta": 103.74}, "sites": [["Cu", "4e", 0.0689, 0.1241, 0.0381], ["C", "4e", 0.0476, 0.5285, 0.948], ["C", "4e", 0.2382, 0.1255, 0.4639], ["C", "4e", 0.2929, 0.542, 0.1272], ["C", "4e", 0.4072, 0.0323, 0.6547], ["C", "4e", 0.4614, 0.2428, 0.5473], ["N", "4e", 0.1899, 0.0166, 0.5099], ["N", "4e", 0.3711, 0.1351, 0.5501], ["H", "4e", 0.0138, 0.5066, 0.8292], ["H", "4e", 0.0463, 0.6183, 0.9573], ["H", "4e", 0.2859, 0.6183, 0.1783], ["H", "4e", 0.432, 0.19, 0.107], ["H", "4e", 0.4437, 0.7216, 0.899], ["H", "4e", 0.455, 0.233, 0.9317], ["H", "4e", 0.4931, 0.0174, 0.7293], ["Se", "4e", 0.1396, 0.2426, 0.3115], ["I", "4e", 0.2058, 0.5895, 0.5638]]}}, "notes_on_the_results": {"notes": ["DFT reaches this structure both by itself and after a learned potential has taken the relaxation's first steps. No distortion of lower symmetry was looked for, except any that an order of spins or orbitals brings, so the crystal may be unstable against one.", "Through its 2 Se and 2 I, Cu shares an edge with 1 Cu, and corners with 2 Cu (Cu–Se–Cu 147°). That count leaves out C and N.", "The strongest bonds, judged by their lengths, form layers, and the shortest contact between those is H–H at 2.47 Å. Between atoms other than H it is C–C at 3.32 Å.", "The formation energy is relative to fcc Cu, graphite, N₂ molecules, H₂ molecules, trigonal Se and solid I₂.", "The relaxed crystal is itself among the listed phases, and the Materials Project or the COD lists a sample in its space group.", "No moments survive from a start with parallel spins.", "The band gap is direct, at a point near k = (0.23, 0, 0.06). The valence bands are as high at the zone-boundary point k = (0.5, 0, 0), to within 0.01 eV. Here k is in the reciprocal axes of the conventional cell."]}, "run_times": {"relaxation_and_ground_state": ["The learned potential PET-MAD, first guess at the structure, which DFT may not use (68 atoms): 38 s on 4 vCPUs (AMD EPYC).", "r²SCAN+rVV10 single point, 3 runs (68 atoms): from 13 s (8 k-points) to 16 s (12 k-points, spin-polarised) on 16 vCPUs (AMD EPYC), summing to 45 s.", "r²SCAN+rVV10 relaxation, 4 runs (68 atoms): from 21 s (8 k-points, 5 steps) to 38 s (12 k-points, 11 steps) on 16 vCPUs (AMD EPYC), summing to 2.0 min.", "r²SCAN+rVV10 single point with band energies, 3 runs (68 atoms, 12 k-points): from 19 s (bands at 17 k-points) to 47 s (bands at 63 k-points) on 16 vCPUs (AMD EPYC), summing to 87 s.", "r²SCAN+rVV10+SOC single point with band energies (68 atoms, 8 k-points, bands at 15 k-points): 43 s on 16 vCPUs (AMD EPYC).", "Together these used 81 vCPU-minutes."]}}